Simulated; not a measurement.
{"formula": "SrCu2S2", "space_group": "Fddd", "property": "refractive index and optical absorption", "method": {"name": "r²SCAN by independent particles, moved to HSE06's gap, without excitons, local fields, phonons or spin–orbit coupling", "program": "dft", "known_error": "In our tests on 54 crystals with direct gaps over 1.2 eV, it missed the refractive index measured below the gap by 3% on average, while Abbe numbers were about a quarter too high, and absorption near the edge was often only half the measured."}, "notes": ["The onsets share the error of HSE06's gap. In our tests on 80 compounds of Cu or Ag, HSE06 missed the measured gap by 0.35 eV on average, and was usually too narrow.", "The remaining notes are on the crystal's structure and ground state.", "r²SCAN puts Cu's and Ag's filled d levels too high, so such a compound's gap is typically 0.6 to 1.1 eV too narrow, and can close."], "caution": "Some of these results are doubtful; see the notes after them.", "values": {"refractive_index_at_long_wavelengths": 2.64, "electronic_permittivity": 6.94, "refractive_index_at_589_nm": 2.93, "refractive_index_at_589_nm_by_polarisation": {"along a": 2.93, "along b": 2.84, "along c": 3.03}, "birefringence_at_long_wavelengths": 0.154, "birefringence_at_589_nm": 0.186, "abbe_number": null, "onset_of_direct_absorption_at_1_per_μm_eV": 2.15, "onset_above_band_gap_eV": 0.22, "onset_of_direct_absorption_at_10_per_μm_eV": 3.03, "direct_absorption_at_589_nm_per_μm": 0.89, "efficiency_of_an_ideal_solar_cell_0.5_μm_thick_by_direct_absorption_percent": 19.2}, "structure": {"origin_choice": 2, "cell": {"a": 7.797, "b": 9.627, "c": 10.077}, "sites": [["Sr", "8a", 0.125, 0.125, 0.125], ["Cu", "16f", 0.125, 0.4968, 0.125], ["S", "16g", 0.125, 0.125, 0.4177]], "relaxed_in": "r²SCAN", "starting_structure": "a calculated one from the Alexandria database"}, "ground_state": {"method": "r²SCAN", "program": "dft", "energy_above_hull_meV_per_atom": 82, "magnetic_order": "none"}, "notes_on_the_results": {"notes": ["Every transition is moved up by 0.73 eV, which makes the least direct gap 1.93 eV, as in HSE06. That is also its band gap.", "The transition across r²SCAN's least direct gap, at Γ, is allowed: its Kane energy 2|p|²/m is 1.23 eV, as a mean over polarisations (0.00 along a, 3.7 along b and 0.00 along c).", "Some polarisation reaches 1 per μm at 1.95 eV, and at 2.30 eV all of them do, a spread of 0.34 eV. By axis, it is first reached at 2.23 eV along a, 1.95 eV along b and 2.30 eV along c.", "Up to 9 eV, the mean ε₂, smoothed by 0.1 eV, has peaks of 7.6 at 3.4 eV, 7.9 at 4.1 eV, 7.2 at 5.4 eV and 7.1 at 8.5 eV.", "Light of 589 nm lies above the direct gap, so the index there is the real part of a complex one, which we haven't tested and which can change fast with the wavelength. The mean index rises by 0.2188 from 656 to 486 nm, for an Abbe number of 8.8, which doesn't count, since the crystal absorbs at or near those wavelengths.", "Sunlight (AM1.5G) offers 16.2 mA/cm² above the band gap of 1.93 eV, of which a film 500 nm thick on a mirror, with no reflection at its front, absorbs 12.9. With only the radiative loss of a perfect absorber with that gap, a film's efficiency would be 19.2%.", "The remaining notes are on the crystal's structure and ground state.", "Another structure of this formula, one built by analogy in space group Pnma, lies 71 meV per atom below the crystal."]}, "run_times": {"this_property": ["HSE06 single point with band energies (10 atoms, 105 k-points, bands at 3 k-points): 35 s on 16 vCPUs (Intel Xeon).", "r²SCAN single point with independent-particle optics (10 atoms, 105 k-points, 108 bands, k·p interpolation between the k-points): 51 s on 4 vCPUs (AMD EPYC).", "r²SCAN single point with independent-particle optics (10 atoms, 105 k-points, 1 k-point for the optics, 25 empty bands): 12 s on 4 vCPUs (AMD EPYC).", "Together these used 14 vCPU-minutes."]}}